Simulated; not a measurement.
{"formula": "ScRhAu2", "space_group": "I4/mmm", "property": "electric field gradients and quadrupole couplings", "method": {"name": "r²SCAN", "program": "dft", "known_error": "These runs use's own PAW data, which differ from the ground state's."}, "notes": ["The gradients are for atoms at rest. Vzz is the tensor's principal value of largest size. A coupling is the size of eQVzz/h, for the isotope's tabulated quadrupole moment Q (Stone, IAEA, INDC(NDS)-0833, 2021).", "Spin–orbit coupling is left out, which can move the gradients at and beside Au. In our tests it moved some heavy elements' by next to nothing, and Bi's in Bi₂Se₃ by over half."], "caution": "Some of these results are doubtful; see the notes after them.", "structure": {"cell": {"a": 3.918, "c": 8.668}, "sites": [["Sc", "2a", 0, 0, 0], ["Rh", "2b", 0, 0, 0.5], ["Au", "4d", 0, 0.5, 0.25]], "relaxed_in": "r²SCAN", "starting_structure": "a calculated one from the Alexandria database"}, "values": {"sites": {"Sc": {"Vzz_1e21_V_per_m2": -0.19, "asymmetry": 0.0, "isotope": "45Sc", "quadrupole_coupling_size_MHz": 1.02, "highest_NQR_line_MHz": 0.219}, "Rh": {"Vzz_1e21_V_per_m2": -13.9, "asymmetry": 0.0}, "Au": {"Vzz_1e21_V_per_m2": 3.6, "asymmetry": 0.0, "Vzz_axis": "along c", "isotope": "197Au", "quadrupole_coupling_size_MHz": 47.6, "highest_NQR_line_MHz": 23.8}}}, "ground_state": {"method": "r²SCAN", "program": "dft", "energy_above_hull_meV_per_atom": 50, "magnetic_order": "none"}, "notes_on_the_results": {"notes": ["By Löwdin's projections in the DFT code, Au's d orbitals hold 9.63 electrons, and dxy + dx²−y² − (dxz + dyz)/2 − dz² is 0.00, with z along the axis of Vzz. These counts move charge from anions to cations, so they compare only between sites with like neighbours, and to about 0.03 electron. A positive imbalance makes Vzz more positive, but uneven p orbitals, which aren't counted, often outweigh it.", "The gradient at Au is less sure than the known error says. Those of linear gold(I) were 11 to 38% too small, and those of square-planar gold(III) up to 1.9 mm/s off, most of all where the measured one is near zero.", "At Sc and Rh, a coarser mesh of k-points may change the gradient by up to a quarter, or by 0.04 × 10²¹ V/m² where it is small.", "The remaining notes are on the crystal's structure and ground state.", "The crystal lies 50 meV per atom above another structure of this formula, one from OQMD in space group P4/mmm."]}, "run_times": {"this_property": ["r²SCAN single point with electric field gradients (4 atoms, 16,000 k-points): 48 s on 4 vCPUs (Intel Xeon).", "r²SCAN single point with electric field gradients on a coarser k-mesh as a check (4 atoms, 6,615 k-points): 31 s on 4 vCPUs (Intel Xeon).", "r²SCAN single point (4 atoms, 3,200 k-points): 27 s on 4 vCPUs (Intel Xeon).", "Together these used 7.1 vCPU-minutes."]}}